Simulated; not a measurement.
{"material": "amorphous Be₀.₇Hf₀.₃O₁.₃ on InGaAs₂", "family": "amorphous insulators on silicon, germanium and other cubic channels", "design": {"channel": "InGaAs2", "host": "Be", "guest": "Hf", "share": 0.3, "nitrogen": 0}, "what": "one periodic stack of amorphous Be₀.₇Hf₀.₃O₁.₃ and InGaAs₂(001), with two interfaces", "formula": "Be53Ga24Hf23In24As40O111", "method": "A stack is periodic, with two abrupt interfaces on InGaAs₂(001), and has no native oxide, interlayer, hydrogen or fixed charge. Both of the channel's faces end in Ga and In. The insulator has just enough extra anions to take the electrons of the faces' cut bonds. The channel is an unstrained, ordered cell of eight atoms, and not a random alloy. The insulator was melted and quenched between the faces by the learned potential PET-MAD, with every mass set to 25 u, under restraints that keep the channel whole, its back bonds free of anions, the anions apart and the film unpolarised. Then r²SCAN relaxed it for up to about eight steps at one k-point, with the channel's inner planes held, and lined up the two sides by the potentials at their atoms. The insulator's edges are medians over 6 cells of the glass alone, which PET-MAD quenched and r²SCAN relaxed. They are from PBE0 with 1/ε∞ of exact exchange, in one snapshot of PET-MAD's zero-point and 300 K vibrations. The channel's edges are HSE06's at r²SCAN's lattice, with the valence edge raised as spin–orbit coupling raises r²SCAN's. The code is our DFT code, but for the channel's lattice and spin–orbit shift and the glass's ε∞, which are VASP's.", "check_against_measurements": {"summary": "This method failed its check, against internal photoemission from one group on 12 channels and photoemission from seven groups on silicon. Between channels, a change in the insulator's conduction edge over the channel's valence edge was 0.68 eV off (root mean square), where 0.5 was allowed and predicting no change gives 0.70. A change of insulator was 0.69 eV off for electrons, against 0.64, and 0.87 for holes, against 0.92. Without silica, both were about twice as far off as predicting no change. Against internal photoemission, the conduction edges of insulators other than silica lay 0.5 eV too low on silicon, on average, and 0.5 eV too high on germanium. Barriers for holes were 0.7 eV too high on average, and Al₂O₃'s and HfO₂'s on silicon 0.9 to 2.3 eV too high. Nine of the alloy channels weren't compared, SiGe among them. The channel's gap, which the barrier for electrons subtracts, is unchecked, as are the density, the permittivity and the bonds.", "properties": {}}, "caveats": ["The potential feels no long-range field, and it sets where the ions near the interface end up, and so the interface's dipole. Melting eight pairs again in r²SCAN moved their mean barriers by up to 0.7 eV, and the standard errors leave that out.", "A stack has a gap if r²SCAN gives it over 0.3 eV at its one k-point. The others are averaged in, and the mean is unsound if they are the majority.", "By our own rule, a cell is partly crystallised if its cations' strongest Bragg peak is over half a perfect crystal's. Glassy ones have 0.15 to 0.4 of it, and some lie between.", "The hybrid's gaps of these glasses can miss those of real films by about 2 eV either way. Silica's is 9.9 eV against a measured 8.9 (Afanas'ev and Stesmans, 2000)."], "this_stack": {"electron_barrier_ev": 3.248, "hole_barrier_ev": 3.342, "r2scan_gap_at_one_k_point_ev": 1.493}, "mean_of_all_stacks": {"electron_barrier_ev": 3.339, "hole_barrier_ev": 3.252, "percent_with_a_gap": 100.0}, "partly_crystallised": false, "strongest_bragg_peak_of_the_cations": 0.137, "mean_atom_of_the_channel_faces": {"bonds_to_insulator_anions": 2.062, "bonds_to_insulator_cations": 0.312, "bonds_along_the_face": 0.0, "share_with_under_four_bonds": 0.062}, "largest_force_left_ev_angstrom": 0.048, "quench_ps": 13.8, "structure_from_learned_potential": {"lattice_angstrom": [[11.782, 0.0, 0.0], [0.0, 11.782, 0.0], [0.0, 0.0, 31.755]], "sites_fractional": [["Ga", 0.0306, 0.0257, 0.4759], ["In", 0.2453, 0.2484, 0.4579], ["Ga", 0.0035, 0.4994, 0.4591], ["In", 0.2296, 0.7221, 0.462], ["Ga", 0.4704, 0.0011, 0.462], ["In", 0.7762, 0.2614, 0.4786], ["Ga", 0.522, 0.4842, 0.4583], ["In", 0.7157, 0.7322, 0.4599], ["As", 0.1181, 0.3792, 0.4135], ["As", 0.3752, 0.1244, 0.4117], ["As", 0.1088, 0.875, 0.4231], ["As", 0.3901, 0.6188, 0.4193], ["As", 0.6307, 0.3521, 0.4173], ["As", 0.8884, 0.1228, 0.4259], ["As", 0.6048, 0.883, 0.4174], ["As", 0.8786, 0.6262, 0.418], ["Ga", 0.997, 0.2447, 0.3727], ["In", 0.2393, 0.9904, 0.3704], ["Ga", 0.9957, 0.7503, 0.3726], ["In", 0.2554, 0.5044, 0.3697], ["Ga", 0.503, 0.2479, 0.37], ["In", 0.7533, 0.003, 0.3738], ["Ga", 0.4978, 0.7513, 0.3713], ["In", 0.7485, 0.4958, 0.3714], ["As", 0.1151, 0.125, 0.3246], ["As", 0.385, 0.375, 0.3246], ["As", 0.1151, 0.625, 0.3246], ["As", 0.385, 0.875, 0.3246], ["As", 0.6151, 0.125, 0.3246], ["As", 0.885, 0.375, 0.3246], ["As", 0.6151, 0.625, 0.3246], ["As", 0.885, 0.875, 0.3246], ["Ga", 0.0, 0.0, 0.2783], ["In", 0.25, 0.25, 0.2783], ["Ga", 0.0, 0.5, 0.2783], ["In", 0.25, 0.75, 0.2783], ["Ga", 0.5, 0.0, 0.2783], ["In", 0.75, 0.25, 0.2783], ["Ga", 0.5, 0.5, 0.2783], ["In", 0.75, 0.75, 0.2783], ["As", 0.1151, 0.375, 0.2319], ["As", 0.385, 0.125, 0.2319], ["As", 0.1151, 0.875, 0.2319], ["As", 0.385, 0.625, 0.2319], ["As", 0.6151, 0.375, 0.2319], ["As", 0.885, 0.125, 0.2319], ["As", 0.6151, 0.875, 0.2319], ["As", 0.885, 0.625, 0.2319], ["Ga", 0.0, 0.25, 0.1855], ["In", 0.25, 0.0, 0.1855], ["Ga", 0.0, 0.75, 0.1855], ["In", 0.25, 0.5, 0.1855], ["Ga", 0.5, 0.25, 0.1855], ["In", 0.75, 0.0, 0.1855], ["Ga", 0.5, 0.75, 0.1855], ["In", 0.75, 0.5, 0.1855], ["As", 0.1151, 0.125, 0.1391], ["As", 0.385, 0.375, 0.1391], ["As", 0.1151, 0.625, 0.1391], ["As", 0.385, 0.875, 0.1391], ["As", 0.6151, 0.125, 0.1391], ["As", 0.885, 0.375, 0.1391], ["As", 0.6151, 0.625, 0.1391], ["As", 0.885, 0.875, 0.1391], ["Ga", 0.0014, 0.0011, 0.0939], ["In", 0.2394, 0.2602, 0.0916], ["Ga", 0.9988, 0.5083, 0.0908], ["In", 0.2429, 0.7531, 0.0914], ["Ga", 0.4968, 0.0032, 0.0947], ["In", 0.7413, 0.26, 0.0938], ["Ga", 0.4985, 0.5053, 0.0938], ["In", 0.7433, 0.7557, 0.091], ["As", 0.1263, 0.4029, 0.0424], ["As", 0.3838, 0.1322, 0.0495], ["As", 0.1014, 0.8776, 0.0417], ["As", 0.3971, 0.6434, 0.0485], ["As", 0.612, 0.3868, 0.0456], ["As", 0.9, 0.148, 0.054], ["As", 0.6156, 0.8965, 0.0459], ["As", 0.8784, 0.6336, 0.043], ["Ga", 0.9917, 0.2846, 0.0044], ["In", 0.2797, 0.9744, 0.0095], ["Ga", 0.9536, 0.7815, 0.9936], ["In", 0.3027, 0.5015, 0.9983], ["Ga", 0.4845, 0.2687, 0.0028], ["In", 0.761, 0.0378, 0.01], ["Ga", 0.4999, 0.7787, 0.9981], ["In", 0.7625, 0.4912, 0.9968], ["O", 0.7033, 0.5389, 0.938], ["O", 0.3053, 0.7116, 0.6991], ["O", 0.9293, 0.2257, 0.6771], ["O", 0.1127, 0.593, 0.4861], ["O", 0.7689, 0.4222, 0.7682], ["Be", 0.2049, 0.143, 0.533], ["O", 0.4441, 0.672, 0.6301], ["O", 0.932, 0.4498, 0.7101], ["O", 0.7248, 0.293, 0.9122], ["O", 0.4552, 0.8253, 0.573], ["Be", 0.8664, 0.0787, 0.8451], ["O", 0.2571, 0.0307, 0.8436], ["O", 0.6019, 0.9346, 0.9317], ["Be", 0.9519, 0.3741, 0.6703], ["Be", 0.2861, 0.894, 0.5276], ["Be", 0.2418, 0.972, 0.6291], ["Be", 0.3812, 0.8521, 0.9254], ["O", 0.2287, 0.7666, 0.5281], ["Be", 0.4868, 0.8329, 0.5256], ["Be", 0.2302, 0.7098, 0.8933], ["O", 0.8373, 0.9478, 0.8706], ["O", 0.843, 0.0107, 0.5912], ["Be", 0.3871, 0.1792, 0.6303], ["Be", 0.1489, 0.8579, 0.746], ["O", 0.5924, 0.5546, 0.7971], ["Hf", 0.4656, 0.9019, 0.6298], ["Hf", 0.4884, 0.2465, 0.5333], ["O", 0.3675, 0.3459, 0.9784], ["Hf", 0.6487, 0.6908, 0.761], ["Be", 0.5428, 0.8267, 0.7051], ["Be", 0.0287, 0.6663, 0.9086], ["O", 0.0263, 0.9369, 0.7339], ["Be", 0.8373, 0.2564, 0.6365], ["O", 0.1378, 0.1339, 0.4888], ["O", 0.9742, 0.0564, 0.8116], ["O", 0.8388, 0.8885, 0.983], ["Be", 0.6474, 0.664, 0.9207], ["O", 0.2625, 0.2467, 0.6238], ["Be", 0.2548, 0.2675, 0.8947], ["O", 0.9572, 0.8276, 0.8054], ["O", 0.1235, 0.0222, 0.6163], ["O", 0.8092, 0.9862, 0.7656], ["Hf", 0.7479, 0.9205, 0.6325], ["O", 0.2885, 0.8462, 0.6364], ["Hf", 0.5161, 0.4111, 0.6464], ["O", 0.977, 0.5996, 0.7761], ["Be", 0.4449, 0.645, 0.9235], ["Be", 0.7341, 0.0852, 0.7797], ["O", 0.5484, 0.1916, 0.9595], ["O", 0.9666, 0.4389, 0.8974], ["O", 0.7018, 0.626, 0.5569], ["O", 0.4889, 0.1699, 0.5899], ["Be", 0.4499, 0.4775, 0.5477], ["Be", 0.119, 0.0164, 0.7137], ["O", 0.3922, 0.5396, 0.9442], ["O", 0.082, 0.3635, 0.6522], ["O", 0.2672, 0.3953, 0.9046], ["Be", 0.9985, 0.205, 0.7173], ["Be", 0.307, 0.8412, 0.6887], ["Be", 0.4937, 0.435, 0.7977], ["Hf", 0.7592, 0.5261, 0.6017], ["O", 0.1249, 0.717, 0.7442], ["Hf", 0.0566, 0.2071, 0.8176], ["O", 0.2267, 0.9393, 0.71], ["Be", 0.7047, 0.7598, 0.5437], ["O", 0.1769, 0.5498, 0.6843], ["O", 0.1166, 0.6861, 0.6129], ["Be", 0.9829, 0.6952, 0.6059], ["O", 0.146, 0.6077, 0.9047], ["O", 0.755, 0.6216, 0.7246], ["O", 0.8694, 0.1831, 0.5296], ["O", 0.6355, 0.8554, 0.7381], ["Be", 0.1674, 0.4165, 0.6853], ["Be", 0.216, 0.6299, 0.7239], ["O", 0.1158, 0.1436, 0.7019], ["O", 0.4934, 0.3532, 0.9067], ["Be", 0.5222, 0.0093, 0.9081], ["O", 0.4041, 0.4994, 0.6842], ["O", 0.7281, 0.2033, 0.6043], ["O", 0.7288, 0.827, 0.5835], ["Be", 0.7466, 0.9208, 0.7322], ["O", 0.8278, 0.3998, 0.5667], ["Hf", 0.134, 0.6244, 0.5499], ["O", 0.0959, 0.4436, 0.5528], ["O", 0.2362, 0.0064, 0.5469], ["Be", 0.5932, 0.6289, 0.5248], ["O", 0.3531, 0.7351, 0.9066], ["Be", 0.6626, 0.1788, 0.9317], ["O", 0.1497, 0.2658, 0.8667], ["Be", 0.8979, 0.7178, 0.659], ["O", 0.7184, 0.7514, 0.8118], ["O", 0.3755, 0.8607, 0.9762], ["Be", 0.6082, 0.1381, 0.6084], ["Be", 0.3011, 0.1211, 0.8092], ["O", 0.6275, 0.5807, 0.4801], ["Be", 0.7083, 0.3192, 0.5723], ["O", 0.6144, 0.3617, 0.6988], ["O", 0.4295, 0.1563, 0.8099], ["O", 0.1701, 0.7994, 0.8638], ["O", 0.4005, 0.9655, 0.9029], ["Hf", 0.9046, 0.2844, 0.9175], ["O", 0.4789, 0.602, 0.5493], ["Be", 0.9345, 0.8721, 0.7065], ["O", 0.432, 0.904, 0.696], ["O", 0.6305, 0.4052, 0.5984], ["Hf", 0.9386, 0.4327, 0.7723], ["O", 0.8669, 0.3586, 0.9801], ["Hf", 0.4998, 0.2344, 0.7281], ["Be", 0.8408, 0.1386, 0.5769], ["O", 0.3569, 0.1376, 0.7229], ["O", 0.5641, 0.1297, 0.8886], ["O", 0.9829, 0.2611, 0.7601], ["Be", 0.5121, 0.5782, 0.8389], ["O", 0.5548, 0.5973, 0.8835], ["O", 0.2996, 0.25, 0.526], ["Be", 0.3287, 0.0594, 0.8834], ["Hf", 0.8978, 0.8597, 0.5582], ["O", 0.9507, 0.6463, 0.865], ["Hf", 0.6391, 0.4336, 0.8943], ["Hf", 0.0937, 0.7194, 0.8119], ["Be", 0.3424, 0.433, 0.7285], ["Be", 0.1169, 0.9954, 0.5668], ["O", 0.6542, 0.2847, 0.5282], ["O", 0.98, 0.7019, 0.5559], ["O", 0.4079, 0.51, 0.8248], ["Be", 0.8886, 0.5222, 0.8705], ["O", 0.2611, 0.5408, 0.5869], ["O", 0.9879, 0.745, 0.9414], ["O", 0.4555, 0.4121, 0.5047], ["O", 0.9399, 0.7423, 0.7027], ["O", 0.4159, 0.3895, 0.5832], ["Be", 0.9401, 0.9572, 0.782], ["O", 0.9197, 0.8144, 0.624], ["O", 0.5471, 0.7055, 0.9514], ["Hf", 0.5835, 0.1898, 0.8286], ["O", 0.1184, 0.2217, 0.5659], ["O", 0.5942, 0.7702, 0.5149], ["Be", 0.4602, 0.6924, 0.5828], ["Hf", 0.9681, 0.3201, 0.5464], ["Hf", 0.7509, 0.4645, 0.7028], ["O", 0.7733, 0.4842, 0.8508], ["O", 0.8172, 0.9196, 0.6906], ["O", 0.187, 0.8605, 0.792], ["O", 0.4663, 0.2515, 0.6632], ["O", 0.0236, 0.2199, 0.9539], ["Hf", 0.2426, 0.3578, 0.5765], ["O", 0.9281, 0.382, 0.4876], ["O", 0.5184, 0.6849, 0.7139], ["Hf", 0.7613, 0.9201, 0.9266], ["Hf", 0.2617, 0.6421, 0.64], ["Be", 0.4718, 0.2184, 0.916], ["O", 0.8071, 0.8067, 0.5107], ["O", 0.3521, 0.0453, 0.6437], ["Be", 0.385, 0.4135, 0.9293], ["Hf", 0.8386, 0.782, 0.8499], ["O", 0.3967, 0.8952, 0.4977], ["O", 0.189, 0.5688, 0.8237], ["O", 0.7621, 0.0949, 0.9466], ["Hf", 0.0866, 0.1927, 0.6341], ["O", 0.6411, 0.5577, 0.6546], ["O", 0.3446, 0.1779, 0.9037], ["O", 0.9353, 0.2223, 0.6027], ["O", 0.2393, 0.3479, 0.7179], ["Hf", 0.1349, 0.4536, 0.8713], ["O", 0.4432, 0.3713, 0.7575], ["O", 0.6242, 0.1539, 0.761], ["O", 0.0195, 0.964, 0.5332], ["O", 0.5969, 0.3631, 0.8261], ["O", 0.7432, 0.755, 0.904], ["Be", 0.9996, 0.672, 0.7362], ["Be", 0.2107, 0.9083, 0.836], ["Be", 0.2367, 0.2147, 0.7342], ["O", 0.7402, 0.1183, 0.826], ["O", 0.5994, 0.8097, 0.6564], ["Be", 0.3481, 0.0227, 0.6987], ["Be", 0.3027, 0.5474, 0.8007], ["O", 0.923, 0.1912, 0.8664], ["O", 0.6037, 0.0172, 0.6288], ["O", 0.0351, 0.3906, 0.821], ["O", 0.8892, 0.612, 0.6307], ["Be", 0.4016, 0.6164, 0.7138], ["O", 0.3131, 0.5597, 0.7515], ["Be", 0.5583, 0.6708, 0.6611], ["O", 0.8228, 0.3895, 0.649], ["O", 0.2039, 0.179, 0.7823], ["O", 0.5082, 0.1156, 0.4977], ["Be", 0.6979, 0.4566, 0.8091]]}, "structure_after_r2scan": {"lattice_angstrom": [[11.782, 0.0, 0.0], [0.0, 11.782, 0.0], [0.0, 0.0, 31.755]], "sites_fractional": [["Ga", 0.0292, 0.021, 0.476], ["In", 0.2445, 0.2434, 0.4573], ["Ga", 0.0034, 0.4918, 0.4588], ["In", 0.227, 0.7159, 0.4616], ["Ga", 0.4716, 0.9935, 0.4617], ["In", 0.7762, 0.2566, 0.4782], ["Ga", 0.5198, 0.4784, 0.458], ["In", 0.7157, 0.7256, 0.4595], ["As", 0.1189, 0.3747, 0.4126], ["As", 0.3768, 0.1206, 0.4119], ["As", 0.1068, 0.8703, 0.4231], ["As", 0.3905, 0.6175, 0.4198], ["As", 0.6294, 0.3465, 0.4171], ["As", 0.8897, 0.1209, 0.4252], ["As", 0.6064, 0.8784, 0.4171], ["As", 0.8799, 0.6221, 0.4182], ["Ga", 0.9959, 0.2426, 0.3722], ["In", 0.2379, 0.9887, 0.371], ["Ga", 0.9946, 0.7477, 0.3723], ["In", 0.2555, 0.5042, 0.3699], ["Ga", 0.501, 0.2462, 0.3696], ["In", 0.7531, 0.0025, 0.3739], ["Ga", 0.4974, 0.7498, 0.3712], ["In", 0.7465, 0.4934, 0.372], ["As", 0.1151, 0.125, 0.3246], ["As", 0.385, 0.375, 0.3246], ["As", 0.1151, 0.625, 0.3246], ["As", 0.385, 0.875, 0.3246], ["As", 0.6151, 0.125, 0.3246], ["As", 0.885, 0.375, 0.3246], ["As", 0.6151, 0.625, 0.3246], ["As", 0.885, 0.875, 0.3246], ["Ga", 0.0, 0.0, 0.2783], ["In", 0.25, 0.25, 0.2783], ["Ga", 0.0, 0.5, 0.2783], ["In", 0.25, 0.75, 0.2783], ["Ga", 0.5, 0.0, 0.2783], ["In", 0.75, 0.25, 0.2783], ["Ga", 0.5, 0.5, 0.2783], ["In", 0.75, 0.75, 0.2783], ["As", 0.1151, 0.375, 0.2319], ["As", 0.385, 0.125, 0.2319], ["As", 0.1151, 0.875, 0.2319], ["As", 0.385, 0.625, 0.2319], ["As", 0.6151, 0.375, 0.2319], ["As", 0.885, 0.125, 0.2319], ["As", 0.6151, 0.875, 0.2319], ["As", 0.885, 0.625, 0.2319], ["Ga", 0.0, 0.25, 0.1855], ["In", 0.25, 0.0, 0.1855], ["Ga", 0.0, 0.75, 0.1855], ["In", 0.25, 0.5, 0.1855], ["Ga", 0.5, 0.25, 0.1855], ["In", 0.75, 0.0, 0.1855], ["Ga", 0.5, 0.75, 0.1855], ["In", 0.75, 0.5, 0.1855], ["As", 0.1151, 0.125, 0.1391], ["As", 0.385, 0.375, 0.1391], ["As", 0.1151, 0.625, 0.1391], ["As", 0.385, 0.875, 0.1391], ["As", 0.6151, 0.125, 0.1391], ["As", 0.885, 0.375, 0.1391], ["As", 0.6151, 0.625, 0.1391], ["As", 0.885, 0.875, 0.1391], ["Ga", 0.003, 0.9988, 0.0935], ["In", 0.2417, 0.2576, 0.0911], ["Ga", 0.0001, 0.5056, 0.0905], ["In", 0.2459, 0.7502, 0.0912], ["Ga", 0.4986, 0.0007, 0.0942], ["In", 0.7435, 0.2577, 0.0935], ["Ga", 0.4998, 0.5034, 0.0929], ["In", 0.7457, 0.7532, 0.0907], ["As", 0.1266, 0.3988, 0.0416], ["As", 0.3841, 0.1262, 0.0489], ["As", 0.1027, 0.8721, 0.0415], ["As", 0.398, 0.639, 0.0471], ["As", 0.6117, 0.3808, 0.0448], ["As", 0.9, 0.1432, 0.0534], ["As", 0.6166, 0.8921, 0.0448], ["As", 0.8791, 0.6282, 0.0425], ["Ga", 0.9924, 0.2775, 0.0041], ["In", 0.2807, 0.9676, 0.0085], ["Ga", 0.9572, 0.7738, 0.993], ["In", 0.3027, 0.4939, 0.997], ["Ga", 0.4862, 0.2583, 0.0018], ["In", 0.7625, 0.0319, 0.0084], ["Ga", 0.5019, 0.7729, 0.9966], ["In", 0.7635, 0.4832, 0.9964], ["O", 0.7048, 0.5309, 0.9371], ["O", 0.3073, 0.6988, 0.6988], ["O", 0.9275, 0.2131, 0.6764], ["O", 0.1137, 0.5845, 0.4857], ["O", 0.7693, 0.4086, 0.7674], ["Be", 0.2052, 0.1347, 0.5316], ["O", 0.4467, 0.6618, 0.6296], ["O", 0.934, 0.4353, 0.7096], ["O", 0.7262, 0.2849, 0.9114], ["O", 0.4561, 0.8144, 0.5723], ["Be", 0.8725, 0.0666, 0.8445], ["O", 0.2645, 0.0163, 0.8419], ["O", 0.6092, 0.9296, 0.9338], ["Be", 0.9531, 0.3601, 0.6697], ["Be", 0.2868, 0.8855, 0.5261], ["Be", 0.2431, 0.958, 0.6295], ["Be", 0.3845, 0.8417, 0.9244], ["O", 0.2288, 0.7582, 0.5276], ["Be", 0.4883, 0.8232, 0.525], ["Be", 0.2321, 0.6982, 0.8924], ["O", 0.8424, 0.937, 0.8697], ["O", 0.843, 0.0004, 0.5903], ["Be", 0.3885, 0.1669, 0.6296], ["Be", 0.1505, 0.8442, 0.7448], ["O", 0.5941, 0.5422, 0.7965], ["Hf", 0.4681, 0.8889, 0.6294], ["Hf", 0.4896, 0.2372, 0.5325], ["O", 0.3703, 0.3377, 0.9782], ["Hf", 0.6505, 0.6787, 0.7605], ["Be", 0.5451, 0.814, 0.7048], ["Be", 0.0308, 0.6548, 0.9079], ["O", 0.0291, 0.9225, 0.7329], ["Be", 0.8386, 0.2446, 0.6355], ["O", 0.1357, 0.1301, 0.4879], ["O", 0.979, 0.0434, 0.8108], ["O", 0.8447, 0.8827, 0.9824], ["Be", 0.6498, 0.6555, 0.9202], ["O", 0.2641, 0.2342, 0.6232], ["Be", 0.2606, 0.256, 0.8934], ["O", 0.9599, 0.8144, 0.8046], ["O", 0.1267, 0.0088, 0.6152], ["O", 0.8128, 0.9732, 0.7651], ["Hf", 0.7497, 0.9098, 0.6319], ["O", 0.2894, 0.8323, 0.6362], ["Hf", 0.5177, 0.3987, 0.6452], ["O", 0.9803, 0.5851, 0.7751], ["Be", 0.4475, 0.6346, 0.9222], ["Be", 0.7396, 0.0743, 0.7788], ["O", 0.5522, 0.181, 0.9587], ["O", 0.9692, 0.4254, 0.8968], ["O", 0.7055, 0.6147, 0.5553], ["O", 0.4903, 0.16, 0.589], ["Be", 0.4491, 0.4683, 0.5474], ["Be", 0.1208, 0.0034, 0.7129], ["O", 0.3957, 0.5295, 0.9435], ["O", 0.0835, 0.3494, 0.6521], ["O", 0.2685, 0.3831, 0.9052], ["Be", 0.9984, 0.1909, 0.7162], ["Be", 0.3097, 0.8282, 0.6883], ["Be", 0.4959, 0.4219, 0.7968], ["Hf", 0.7605, 0.5146, 0.6005], ["O", 0.1267, 0.7038, 0.7429], ["Hf", 0.0604, 0.1952, 0.8165], ["O", 0.229, 0.927, 0.7088], ["Be", 0.708, 0.7491, 0.5432], ["O", 0.1787, 0.5364, 0.6837], ["O", 0.1166, 0.6735, 0.6129], ["Be", 0.9837, 0.6848, 0.6054], ["O", 0.1479, 0.5961, 0.9041], ["O", 0.7556, 0.608, 0.7244], ["O", 0.8706, 0.1723, 0.5282], ["O", 0.6376, 0.8435, 0.7378], ["Be", 0.1686, 0.4033, 0.6849], ["Be", 0.218, 0.6166, 0.7231], ["O", 0.1143, 0.1289, 0.7], ["O", 0.496, 0.3434, 0.9065], ["Be", 0.5285, 0.0005, 0.9088], ["O", 0.4069, 0.4871, 0.6835], ["O", 0.729, 0.192, 0.6032], ["O", 0.7324, 0.8134, 0.5837], ["Be", 0.7483, 0.9093, 0.7317], ["O", 0.8287, 0.3883, 0.5656], ["Hf", 0.1354, 0.6138, 0.5495], ["O", 0.0977, 0.4323, 0.5522], ["O", 0.2367, 0.999, 0.5443], ["Be", 0.5958, 0.6194, 0.524], ["O", 0.3547, 0.7248, 0.9057], ["Be", 0.6665, 0.1696, 0.9304], ["O", 0.1585, 0.2535, 0.864], ["Be", 0.8983, 0.7058, 0.6585], ["O", 0.7237, 0.7382, 0.8109], ["O", 0.3768, 0.8537, 0.9748], ["Be", 0.609, 0.1271, 0.6076], ["Be", 0.3064, 0.1078, 0.8076], ["O", 0.6283, 0.5728, 0.4789], ["Be", 0.7096, 0.3078, 0.5717], ["O", 0.6174, 0.3479, 0.6976], ["O", 0.4349, 0.1441, 0.808], ["O", 0.1724, 0.7871, 0.8625], ["O", 0.4089, 0.9537, 0.9013], ["Hf", 0.9052, 0.2707, 0.9176], ["O", 0.4822, 0.5918, 0.5489], ["Be", 0.9364, 0.8592, 0.7057], ["O", 0.4339, 0.8908, 0.6955], ["O", 0.632, 0.3936, 0.5977], ["Hf", 0.939, 0.4187, 0.7718], ["O", 0.8681, 0.351, 0.9793], ["Hf", 0.5047, 0.2223, 0.7271], ["Be", 0.8423, 0.128, 0.5756], ["O", 0.3601, 0.1258, 0.7217], ["O", 0.57, 0.1195, 0.8879], ["O", 0.9856, 0.2477, 0.7591], ["Be", 0.5129, 0.5658, 0.8378], ["O", 0.5554, 0.5878, 0.8822], ["O", 0.3008, 0.2406, 0.5254], ["Be", 0.3358, 0.047, 0.8816], ["Hf", 0.8999, 0.849, 0.5578], ["O", 0.9522, 0.6336, 0.8646], ["Hf", 0.6412, 0.4249, 0.8936], ["Hf", 0.0962, 0.7063, 0.8107], ["Be", 0.3456, 0.421, 0.7273], ["Be", 0.1196, 0.986, 0.5656], ["O", 0.6552, 0.2763, 0.5275], ["O", 0.982, 0.692, 0.5554], ["O", 0.4095, 0.496, 0.8239], ["Be", 0.8916, 0.509, 0.8699], ["O", 0.2642, 0.5321, 0.5858], ["O", 0.9892, 0.7343, 0.9407], ["O", 0.4542, 0.4037, 0.5043], ["O", 0.9404, 0.7291, 0.7024], ["O", 0.4168, 0.3788, 0.5828], ["Be", 0.9431, 0.9438, 0.7817], ["O", 0.9219, 0.8032, 0.624], ["O", 0.5485, 0.698, 0.9499], ["Hf", 0.5885, 0.1776, 0.8274], ["O", 0.1198, 0.2098, 0.5653], ["O", 0.5966, 0.7609, 0.5148], ["Be", 0.4617, 0.6816, 0.5822], ["Hf", 0.9697, 0.3085, 0.5454], ["Hf", 0.7531, 0.4511, 0.702], ["O", 0.7763, 0.4716, 0.8497], ["O", 0.819, 0.9075, 0.6901], ["O", 0.1912, 0.8465, 0.7905], ["O", 0.4688, 0.2388, 0.6624], ["O", 0.0264, 0.2113, 0.9539], ["Hf", 0.2437, 0.3461, 0.5761], ["O", 0.9289, 0.3737, 0.4872], ["O", 0.5202, 0.6728, 0.7133], ["Hf", 0.7676, 0.9108, 0.9261], ["Hf", 0.2622, 0.6316, 0.6395], ["Be", 0.4764, 0.2087, 0.9149], ["O", 0.8088, 0.798, 0.5103], ["O", 0.354, 0.0323, 0.6427], ["Be", 0.3875, 0.4026, 0.9293], ["Hf", 0.8416, 0.7706, 0.8496], ["O", 0.3986, 0.8857, 0.4971], ["O", 0.1913, 0.5557, 0.8229], ["O", 0.7705, 0.0897, 0.9448], ["Hf", 0.0874, 0.1793, 0.6335], ["O", 0.6431, 0.5458, 0.6539], ["O", 0.3505, 0.166, 0.9021], ["O", 0.9363, 0.2106, 0.6016], ["O", 0.2428, 0.3349, 0.7171], ["Hf", 0.1374, 0.4405, 0.8709], ["O", 0.4466, 0.3591, 0.7563], ["O", 0.6299, 0.1413, 0.7596], ["O", 0.0205, 0.9555, 0.5328], ["O", 0.5987, 0.3508, 0.8254], ["O", 0.7452, 0.7467, 0.9037], ["Be", 0.0015, 0.6576, 0.7352], ["Be", 0.2145, 0.8951, 0.8346], ["Be", 0.2437, 0.2037, 0.7341], ["O", 0.7465, 0.1084, 0.825], ["O", 0.6021, 0.7977, 0.6562], ["Be", 0.3502, 0.0103, 0.698], ["Be", 0.3043, 0.5329, 0.7998], ["O", 0.9288, 0.1787, 0.8662], ["O", 0.6044, 0.0054, 0.6276], ["O", 0.0367, 0.378, 0.8203], ["O", 0.8898, 0.6012, 0.6297], ["Be", 0.4039, 0.6044, 0.713], ["O", 0.3149, 0.5465, 0.7507], ["Be", 0.561, 0.6587, 0.6606], ["O", 0.8252, 0.378, 0.6478], ["O", 0.2085, 0.1653, 0.781], ["O", 0.5117, 0.1065, 0.4973], ["Be", 0.6997, 0.444, 0.8083]]}, "definitions": "The barrier for holes is the channel's valence edge less the insulator's, and that for electrons is the insulator's conduction edge less the channel's. By our own rule, the glass's valence edge passes over one filled level for every 20 anions, which in oxides usually puts it 0.2 to 0.7 eV under the highest, and with nitrogen can put it further. Its conduction edge passes over up to as many empty levels that are spread over fewer than ten atoms.", "run_times": ["r²SCAN and HSE06 on the channel's crystal in our DFT code (8 atoms): 279 s on 16 vCPUs (AMD EPYC).", "melt, quench and vibrations of the glass with PET-MAD, 6 runs (124 atoms): 1,548 to 3,564 s each on 4 vCPUs (AMD EPYC, Intel Xeon).", "r²SCAN relaxation of the glass in our DFT code, 6 runs (124 atoms): 141 to 421 s each on 16 vCPUs (AMD EPYC, Intel Xeon).", "levels of the glass in our DFT code, once with HSE06 and twice with dielectric-dependent PBE0, 6 runs (124 atoms): 295 to 444 s each on 16 vCPUs (AMD EPYC).", "melt and quench of the insulator on the channel with PET-MAD, 10 runs (275 atoms): 703 to 1,201 s each on 16 vCPUs (AMD EPYC, Intel Xeon).", "r²SCAN relaxation of the stack in our DFT code, 10 runs (275 atoms): 259 to 824 s each on 16 vCPUs (AMD EPYC, Intel Xeon)."]}